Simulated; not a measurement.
{"formula": "Sc8FeCu2", "space_group": "C2/m", "property": "relaxed structure and formation energy", "method": {"name": "r²SCAN", "program": "dft", "known_error": "On magnetic metals in our tests, it missed measured formation enthalpies by 0.08 eV per atom and volumes by 2% on average. Its competing phases and elements may have used any of our builds. Put on one zero, their energies agreed within 0.13 meV per atom in nine of ten, but about one magnetic run in fifty ended in another state."}, "notes": ["A learned potential took the relaxation's first steps, and DFT finished it. No distortion of lower symmetry was looked for, except any that an order of spins or orbitals brings, so the crystal may be unstable against one.", "The hull is built from a list of measured and predicted phases of these elements, in the same method. Most of those were relaxed by a learned potential and then loosely by DFT, which in a few left the potential's cell as it was.", "In our tests the cohesive energies of 22 transition metals missed by 0.4 eV per atom on average, and a compound carries its elements' errors in proportion.", "The states at the Fermi level are averaged over about 0.1 eV.", "A label such as Sc1 counts that element's sites, in the structure's order.", "The formation energy is relative to hcp Sc (ferromagnetic in r²SCAN, unlike the real metal; the moments lower that metal by about 40 meV per Sc atom), ferromagnetic bcc Fe and fcc Cu.", "Our list of phases has no other structure of this formula, so none was compared.", "r²SCAN puts the magnetic metals Cr, Fe and Co too low in energy beside many of their compounds, so one that has been made can seem unstable, most of all where that element is among its competing phases. In our tests, the formation energies of CoSb, Co₂P, Zr₂Co, HfCo₂, FeGe, FeSi and Cr₃Si lay about 0.1 to 0.2 eV per atom above measured ones, but those of Pt's alloys with Cr or Fe (CrPt₃, FePt, FePt₃ and Fe₃Pt) lay about as far below.", "r²SCAN can give a metal moments that are too large, or that the real one lacks, and can choose the wrong order."], "structure": {"cell": {"a": 15.728, "b": 4.756, "c": 6.217, "beta": 109.22}, "sites": [["Sc", "4i", 0.0944, 0, 0.4363], ["Sc", "4i", 0.1658, 0, 0.969], ["Sc", "4i", 0.3056, 0, 0.6973], ["Sc", "4i", 0.4699, 0, 0.2032], ["Fe", "2a", 0, 0, 0], ["Cu", "4i", 0.318, 0, 0.2963]], "relaxed_in": "r²SCAN", "before_relaxation": {"source": "a calculated one from the Open Quantum Materials Database", "space_group": "C2/m", "cell": {"a": 15.684, "b": 4.751, "c": 6.218, "beta": 109.06}, "sites": [["Sc", "4i", 0.0932, 0, 0.4333], ["Sc", "4i", 0.164, 0, 0.9673], ["Sc", "4i", 0.3051, 0, 0.6987], ["Sc", "4i", 0.471, 0, 0.204], ["Fe", "2a", 0, 0, 0], ["Cu", "4i", 0.3177, 0, 0.296]]}}, "values": {"formation_energy_eV_per_atom": -0.108, "energy_above_hull_meV_per_atom": 26, "cohesive_energy_eV_per_atom": 4.17, "band_gap_eV": 0.0, "states_at_fermi_level_per_eV_per_atom": 0.39, "unenhanced_sommerfeld_coefficient_mJ_per_K2_per_mol_of_atoms": 0.92, "density_g_per_cm3": 4.1, "volume_Å3_per_atom": 19.96, "magnetic_order": "antiferromagnetic", "kind_of_order_is_decided_in_this_method": true, "net_moment_μB_per_formula_unit": 0.0, "dimensions_of_bonding": 3, "is_polar": false, "nearest_neighbours_Å": {"Sc–Cu": 2.56, "Sc–Fe": 2.63}, "neighbours": {"Sc1": "1 Fe at 2.63 Å, 2 Cu at 2.97 Å and 10 Sc at 3.11 to 3.63 Å", "Sc2": "3 Cu (1 at 2.58 and 2 at 2.95 Å), 1 Fe at 2.68 Å and 9 Sc at 3.09 to 3.48 Å", "Sc3": "3 Cu (1 at 2.56 and 2 at 3.08 Å) and 10 Sc at 3.09 to 3.45 Å", "Sc4": "1 Cu at 2.64 Å, 2 Fe at 2.80 Å and 10 Sc at 2.98 to 3.63 Å", "Fe": "8 Sc (2 at 2.63, 2 at 2.68 and 4 at 2.80 Å) [cube]", "Cu": "9 Sc at 2.56 to 3.08 Å"}, "lowest_mixture_of_other_formulas": [{"formula": "Sc2Cu", "space_group": "Pnma", "share_of_atoms": 0.545, "formation_energy_eV_per_atom": -0.205, "structure_is_by_analogy": true}, {"formula": "Sc", "share_of_atoms": 0.318}, {"formula": "ScFe2", "space_group": "Fd-3m", "share_of_atoms": 0.136, "formation_energy_eV_per_atom": -0.164, "structure_is_from": "the Materials Project"}], "energy_above_that_mixture_meV_per_atom": 26}, "notes_on_the_results": {"notes": ["The relaxed crystal is itself among the listed phases, one from OQMD."]}, "run_times": {"relaxation_and_ground_state": ["The learned potential PET-OMat, first guess at the structure, which DFT may not use (11 atoms): 11 s on 4 vCPUs (AMD EPYC).", "r²SCAN single point, 2 runs (11 atoms): 15 s (144 k-points, light settings) and 25 s (48 k-points, spin-polarised) on 4 vCPUs (AMD EPYC).", "r²SCAN single point, 18 runs (spin-polarised): from 12 s (11 atoms, 144 k-points, light settings) to 2.6 min (22 atoms, 240 k-points) on 16 vCPUs (AMD EPYC), summing to 13 min.", "r²SCAN relaxation, 3 runs (spin-polarised): from 41 s (11 atoms, 200 k-points, 6 steps) to 2.5 min (22 atoms, 96 k-points, 6 steps) on 16 vCPUs (AMD EPYC), summing to 4.0 min.", "r²SCAN single point with band energies (22 atoms, 240 k-points, bands at 286 k-points, spin-polarised): 4.2 min on 16 vCPUs (AMD EPYC).", "Together these used 5.8 vCPU-hours."]}}